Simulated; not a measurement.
{"formula": "AuCrS2", "space_group": "R-3m", "property": "surface energy and band edges", "of": {"face": "(1 0 -1 1)", "termination": "half a plane of S, with half a plane of Au at 0.33 Å, half a plane of S at 0.65 Å and Cr at 1.84 Å beneath it as cut"}, "method": {"name": "r²SCAN on a slab, with HSE06 for the band edges that are marked so", "program": "dft"}, "notes": ["The cut isn't flat, but goes round some atoms.", "The cut breaks 11.8 Cr–S (2.40 Å) bonds per nm², for the two new faces together.", "The slab is bare and stoichiometric. A learned potential (PET-OMat) chose its cut and starting positions, from which r²SCAN relaxed it, with its middle held.", "The values leave out spin–orbit coupling.", "The remaining notes are on the crystal's structure and ground state.", "With spin–orbit coupling a gap in r²SCAN is usually too narrow, so it needn't be nearer the real one than the gap without.", "r²SCAN can choose the wrong magnetic order, or give one to a crystal that really has none."], "caution": "Some of these results are doubtful; see the notes after them.", "values": {"surface_energy_J_per_m2": null, "ionisation_energy_eV": null, "electron_affinity_eV": null}, "structure": {"cell": {"a": 3.539, "c": 21.336}, "sites": [["Au", "3a", 0, 0, 0], ["Cr", "3b", 0, 0, 0.5], ["S", "6c", 0, 0, 0.1077]], "relaxed_in": "r²SCAN", "starting_structure": "a measured one from the Crystallography Open Database", "slab": {"atoms": 48, "thickness_A": 18.2, "surface_cell": {"a": 3.54, "b": 14.37, "gamma": 90.0}}}, "ground_state": {"method": "r²SCAN", "program": "dft", "energy_above_hull_meV_per_atom": 0, "magnetic_order": "antiferromagnetic"}, "notes_on_the_results": {"notes": ["The slab, or the cell that it's set against, may not have kept the crystal's state of spins and orbitals, since the slab has under a quarter of that cell's gap. So its figures are unreliable, and none is given as a value.", "The remaining notes are on the crystal's structure and ground state.", "Without a U, the gap in r²SCAN of a compound with moments on an open d shell can be several times too narrow."], "on_the_method": {"known_error": "None applies, since it gives no value."}}, "run_times": {"this_property": ["The learned potential PET-OMat, first guess at the structure, which DFT may not use (8 atoms): 8 s on 4 vCPUs (Intel Xeon).", "The learned potential PET-OMat, screening and relaxations of candidate slabs, 3 runs (at most 96 atoms): from 83 s (1 face) to 4.2 min (12 faces) on 16 vCPUs (AMD EPYC), summing to 7.0 min.", "r²SCAN relaxation in a fixed cell, 9 runs (spin-polarised, cell with vacuum): from 36 s (32 atoms, 10 k-points, 4 steps) to 5.8 min (128 atoms, 8 k-points, 4 steps) on 16 vCPUs (AMD EPYC), summing to 18 min.", "r²SCAN single point, 17 runs (spin-polarised): from 19 s (16 atoms, 96 k-points) to 5.4 min (64 atoms, 64 k-points, cell with vacuum) on 16 vCPUs (AMD EPYC), summing to 27 min.", "r²SCAN single point, 3 runs (spin-polarised): from 17 s (8 atoms, 108 k-points) to 49 s (32 atoms, 4 k-points, cell with vacuum) on 4 vCPUs (AMD EPYC), summing to 87 s.", "r²SCAN single point with band energies, 3 runs (spin-polarised, cell with vacuum): from 1.9 min (48 atoms, 12 k-points, bands at 23 k-points) to 11 min (128 atoms, 8 k-points, bands at 17 k-points) on 16 vCPUs (AMD EPYC), summing to 20 min.", "r²SCAN single point with band energies (8 atoms, 49 k-points, bands at 1 k-point, spin-polarised): 8 s on 4 vCPUs (AMD EPYC).", "HSE06 single point with band energies (8 atoms, 49 k-points, bands at 3 k-points, spin-polarised): 30 s on 16 vCPUs (AMD EPYC).", "HSE06 single point, 4 runs (spin-polarised, cell with vacuum): from 1.7 min (32 atoms, 4 k-points) to 17 min (64 atoms, 6 k-points) on 16 vCPUs (AMD EPYC), summing to 36 min.", "Together these used 29 vCPU-hours.", "These runs were for 5 cuts of its faces together."]}}